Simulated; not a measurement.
{"formula": "Hf3Ni2IrGa3", "space_group": "P-62m", "property": "orbital make-up of the electronic states", "method": {"name": "r²SCAN, with Löwdin's projections of the states", "program": "our DFT code", "known_error": "In our tests on 61 crystals, our DFT code and VASP agreed within 0.05 eV on a centre and 1 point on a share nine times in ten, but another choice of orbitals often changes a share by 10 to 60% of itself, and typically moves a centre by 0.1 eV, or by 0.3 for an early metal's d and 0.7 for a metal's p."}, "notes": ["Our DFT code projects the states on free atoms' orbitals, made orthogonal by Löwdin's method, and our own script averages over energy, so counts and shares are approximate.", "A shell's centre is the mean energy of the middle 80% of its filled states, over all its element's atoms, and its marks are the means around their 10% and 90% points. Its count includes its share of the bonds, so a formally empty shell has one too.", "Energies are from the Fermi level, and states are counted down to −12 eV, or −17 for Hf 5d, Ga 4s and Ga 4p. A shell may have gaps between its marks, so its centre is a mean and needn't be a level. Weight in a distant band can pull a mark far out, and the centre too.", "Densities of states are of both spins, and are converged to about 5%, except beside narrow peaks and in dips. Those at the Fermi level are averaged over about 0.1 eV, so beside a steep edge they take in its tail.", "The rest of the states lies in shells that aren't named, such as most elements' outer s, or in no orbital, as between the atoms. Most metals' empty p shells aren't projected on, so their neighbours' counts and shares take in part of that weight.", "These states are calculated without spin–orbit coupling, which would split Hf 5d and Ir 5d."], "values": {"filled_shells": {"Hf 5d": {"electrons_per_atom": 3.0, "centre_eV": -2.62, "lower_mark_eV": -6.1, "upper_mark_eV": -0.4}, "Ni 3d": {"electrons_per_atom": 8.8, "centre_eV": -2.35, "lower_mark_eV": -3.3, "upper_mark_eV": -1.3}, "Ir 5d": {"electrons_per_atom": 8.0, "centre_eV": -3.09, "lower_mark_eV": -5.2, "upper_mark_eV": -1.1}, "Ga 4s": {"electrons_per_atom": 1.1, "centre_eV": -7.22, "lower_mark_eV": -9.3, "upper_mark_eV": -3.0}, "Ga 4p": {"electrons_per_atom": 2.5, "centre_eV": -3.19, "lower_mark_eV": -6.7, "upper_mark_eV": -0.5}}, "states_at_the_fermi_level_per_eV_per_atom": 0.47, "mean_states_per_eV_per_atom_in_ranges_from_the_fermi_level": {"−1.5 to 0 eV": 0.67, "−0.3 to 0 eV": 0.66, "0 to 0.3 eV": 0.31, "0 to 1.5 eV": 0.4}, "shares_at_the_fermi_level_percent": {"Hf 5d": 41, "Ga 4p": 23, "Ni 3d": 16, "Ir 5d": 11, "Ga 4s": 1, "the rest": 8}, "states_at_the_fermi_level_per_eV_per_atom_of_its_element": {"Hf 5d": 0.58, "Ni 3d": 0.34, "Ir 5d": 0.49, "Ga 4s": 0.012, "Ga 4p": 0.32}}, "structure": {"cell": {"a": 6.949, "c": 3.406}, "sites": [["Hf", "3f", 0.3992, 0, 0], ["Ni", "2d", "1/3", "2/3", 0.5], ["Ir", "1a", 0, 0, 0], ["Ga", "3g", 0.7235, 0, 0.5]], "relaxed_in": "r²SCAN", "starting_structure": "a calculated one from the Open Quantum Materials Database"}, "ground_state": {"method": "r²SCAN", "program": "our DFT code", "energy_above_hull_meV_per_atom": 58, "magnetic_order": "none"}, "notes_on_the_results": {"notes": ["Within 1.5 eV of the Fermi level the density of states, per eV and atom and averaged over about 0.1 eV, is highest (0.79) at −0.80 eV. Within 1.5 eV of the Fermi level it is lowest (0.23) at +1.05 eV."]}, "run_times": {"this_property": ["Our DFT code, r²SCAN single point with density of states (9 atoms, 360 k-points, 2,299-point k-mesh for the density of states): 1.9 min on 4 vCPUs (AMD EPYC)."]}}